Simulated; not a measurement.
{"formula": "Bi4Ta2O11", "space_group": "P-1", "property": "pair of antisites", "of": {"defect": "Bi and Ta on each other's sites", "charge": 0}, "method": {"name": "r²SCAN supercell, relaxed in a fixed cell", "program": "dft", "known_error": "It wasn't checked against measurement; in seven tests a larger cell changed it by up to 0.34 eV, and may change it by more where the two atoms aren't neighbours or leave their sites."}, "notes": ["Two nearby atoms of unlike elements, from among Bi and Ta, were exchanged in a supercell of 68 atoms that repeats every 10.1 Å, and all atoms were relaxed in the fixed cell.", "Only the neutral defect was calculated, though in a crystal with a gap a charged one may cost less.", "An element's sites are numbered in the order in which the structure lists them.", "The values leave out spin–orbit coupling.", "The remaining notes are on the crystal's structure and ground state.", "With spin–orbit coupling a gap in r²SCAN is usually too narrow, so it needn't be nearer the real one than the gap without."], "caution": "The crystal's structure or ground state is in some doubt; see the notes after the results.", "structure": {"cell": {"a": 6.613, "b": 7.668, "c": 9.942, "alpha": 79.01, "beta": 89.57, "gamma": 89.87}, "sites": [["Bi", "2i", 0.0679, 0.0488, 0.3169], ["Bi", "2i", 0.1096, 0.5459, 0.3317], ["Bi", "2i", 0.2491, 0.8732, 0.023], ["Bi", "2i", 0.2644, 0.3749, 0.0196], ["Ta", "2i", 0.4105, 0.2024, 0.6906], ["Ta", "2i", 0.4155, 0.703, 0.6865], ["O", "2i", 0.0408, 0.0875, 0.1049], ["O", "2i", 0.0947, 0.6131, 0.118], ["O", "2i", 0.1316, 0.2576, 0.651], ["O", "2i", 0.1315, 0.6565, 0.673], ["O", "2i", 0.2832, 0.2691, 0.2623], ["O", "2i", 0.2862, 0.8542, 0.2629], ["O", "2i", 0.3428, 0.9464, 0.713], ["O", "2i", 0.3884, 0.1754, 0.8947], ["O", "2i", 0.4123, 0.6335, 0.9014], ["O", "2i", 0.4821, 0.4537, 0.685], ["O", "2i", 0.4941, 0.7823, 0.4998]], "relaxed_in": "r²SCAN", "starting_structure": "a calculated one from the Materials Project"}, "values": {"energy_to_exchange_two_nearby_atoms_eV": 2.04}, "ground_state": {"method": "r²SCAN", "program": "dft", "energy_above_hull_meV_per_atom": 0, "magnetic_order": "none"}, "notes_on_the_results": {"notes": ["The cheapest pair is Bi4–Ta2 (3.58 Å), whose exchange takes 2.04 eV.", "The mean distance to the atoms that were nearest to each site goes from 2.36 to 2.18 Å with Ta on Bi4's site (5 O, which end at 1.85 to 3.18 Å) and from 1.99 to 2.35 Å with Bi on Ta2's site (6 O, which end at 2.14 to 2.82 Å). The distances that shorten by 0.4 Å or more, to under 3.6 Å, are 2 O–Ta from 2.36 to 1.88 Å, 1 O–Ta from 2.74 to 2.04 Å, 2 Bi–O from 2.63 to 2.19 Å, 1 Bi–O from 2.74 to 2.23 Å, 1 O–Ta from 3.56 to 3.13 Å, 1 Bi–O from 3.56 to 2.94 Å and 14 more, which may include new bonds. Besides, 2 O move by 0.7 to 1.1 Å.", "The crystal's gap in r²SCAN is 3.29 eV, and the swap leaves no level deep in it, and no free electrons or holes.", "A learned potential (PET-OMat) gave DFT its first guesses, and found no other low minimum by pushing the atoms around this pair, leaving aside any in which it goes back. Also relaxed: Bi3–Ta1 (3.60 Å), 0.07 eV higher; Bi1–Ta2 (3.71 Å), 0.16 eV higher; Bi1–Ta1 (3.72 Å), 0.17 eV higher; Bi3–Ta1 (3.90 Å) from a pushed guess, 0.22 eV higher; Bi2–Ta1 (3.93 Å), 0.22 eV higher; Bi3–Ta1 (3.90 Å) from its first guess, 0.26 eV higher; Bi3–Ta2 (3.96 Å), 0.31 eV higher; Bi4–Ta1 (3.87 Å), 0.38 eV higher; Bi2–Ta1 (3.70 Å), 0.38 eV higher; Bi4–Ta2 (3.88 Å) from a pushed guess, 0.39 eV higher; Bi2–Ta2 (3.99 Å), 0.44 eV higher; Bi4–Ta2 (3.88 Å) from its first guess, 0.54 eV higher; and 5 more.", "The remaining notes are on the crystal's structure and ground state.", "The ground state's band edges weren't searched for again with spin–orbit coupling, so its gap with that may be too wide.", "Without spin–orbit coupling, a wide gap in r²SCAN of an oxide of Bi is typically within about 10% of the measured edge of absorption."]}, "run_times": {"this_property": ["The learned potential PET-OMat, relaxations of a supercell with an antisite pair (68 atoms, 14 defect positions): 3.1 min on 16 vCPUs (AMD EPYC).", "r²SCAN relaxation in a fixed cell, 20 runs (68 atoms, 8 k-points): from 38 s (7 steps) to 1.9 min (19 steps) on 16 vCPUs (AMD EPYC), summing to 20 min.", "r²SCAN single point, 41 runs: from 14 s (34 atoms, 36 k-points) to 86 s (68 atoms, 8 k-points, spin-polarised) on 16 vCPUs, summing to 30 min.", "r²SCAN single point (34 atoms, 16 k-points): 22 s on 4 vCPUs (AMD EPYC).", "Together these used 14 vCPU-hours.", "Its runs, timed or not, include those on the perfect crystal."]}}